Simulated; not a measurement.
{"formula": "Sr2ZnSn2", "space_group": "C2/m", "property": "relaxed structure and formation energy", "method": {"name": "r²SCAN", "program": "dft", "known_error": "On alloys and other crystals with few anions or none in our tests, it missed measured formation enthalpies by 0.05 eV per atom and volumes by 1.5% on average. Its competing phases and elements may have used any of our builds. Put on one zero, their energies agreed within 0.13 meV per atom in nine of ten, but about one magnetic run in fifty ended in another state."}, "notes": ["A learned potential took the relaxation's first steps, and DFT finished it. No distortion of lower symmetry was looked for, except any that an order of spins or orbitals brings, so the crystal may be unstable against one.", "The values with spin–orbit coupling rest on a further run, with no atom moved. All the others leave it out.", "The hull is built from a list of measured and predicted phases of these elements, in the same method. Most of those were relaxed by a learned potential and then loosely by DFT, which in a few left the potential's cell as it was.", "The states at the Fermi level are averaged over about 0.1 eV.", "A label such as Sr1 counts that element's sites, in the structure's order.", "The formation energy is relative to fcc Sr (ferromagnetic in r²SCAN, unlike the real metal; the moments lower that metal by about 8 meV per Sr atom), hcp Zn and grey Sn.", "Our list of phases has no other structure of this formula, so none was compared.", "r²SCAN puts grey tin, the reference for Sn, about 0.1 eV per atom too far below white tin, the metal (against the real difference in Mehl et al., arXiv:2010.07168). So a metal's formation energy can be about 0.1 eV too high for each Sn atom, as our fit to measured intermetallics also finds, with a wide scatter. That changes its energy above the hull only where elemental Sn is a competing phase."], "values": {"formation_energy_eV_per_atom": -0.649, "energy_above_hull_meV_per_atom": 41, "cohesive_energy_eV_per_atom": 2.97, "band_gap_eV": 0.0, "states_at_fermi_level_per_eV_per_atom": 0.1, "unenhanced_sommerfeld_coefficient_mJ_per_K2_per_mol_of_atoms": 0.23, "density_g_per_cm3": 5.34, "volume_Å3_per_atom": 29.72, "magnetic_order": "none", "formation_energy_with_spin_orbit_eV_per_atom": -0.65, "band_gap_with_spin_orbit_eV": 0.0, "states_at_fermi_level_with_spin_orbit_per_eV_per_atom": 0.1, "dimensions_of_bonding": 3, "is_polar": false, "nearest_neighbours_Å": {"Zn–Sn": 2.77, "Sr–Zn": 3.38, "Sr–Sn": 3.4}, "neighbours": {"Sr1": "4 Zn (2 at 3.38, 1 at 3.50 and 1 at 3.54 Å), 7 Sn at 3.40 to 3.68 Å and 4 Sr (1 at 4.02, 1 at 4.05 and 2 at 4.26 Å)", "Sr2": "6 Sn at 3.43 to 3.47 Å, 2 Zn at 3.69 Å and 6 Sr at 3.78 to 4.28 Å", "Zn": "4 Sn (1 at 2.77, 2 at 2.86 and 1 at 2.89 Å) and 6 Sr at 3.38 to 3.69 Å", "Sn1": "3 Zn (2 at 2.86 and 1 at 2.89 Å), 1 Sn at 3.00 Å and 6 Sr at 3.40 to 3.68 Å", "Sn2": "1 Zn at 2.77 Å, 1 Sn at 3.00 Å (Zn–Sn–Sn 115°) and 7 Sr at 3.42 to 3.47 Å"}, "lowest_mixture_of_other_formulas": [{"formula": "SrZnSn", "space_group": "P6_3/mmc", "share_of_atoms": 0.6, "formation_energy_eV_per_atom": -0.62, "structure_is_from": "the Materials Project"}, {"formula": "SrSn", "space_group": "Cmcm", "share_of_atoms": 0.4, "formation_energy_eV_per_atom": -0.795, "structure_is_from": "the Materials Project"}], "energy_above_that_mixture_meV_per_atom": 41}, "structure": {"cell": {"a": 11.647, "b": 4.973, "c": 11.702, "beta": 118.71}, "sites": [["Sr", "4i", 0.0128, 0, 0.3334], ["Sr", "4i", 0.1837, 0, 0.1056], ["Zn", "4i", 0.2816, 0, 0.6473], ["Sn", "4i", 0.354, 0, 0.4428], ["Sn", "4i", 0.4854, 0, 0.1205]], "relaxed_in": "r²SCAN", "before_relaxation": {"source": "a calculated one from the Alexandria database", "space_group": "C2/m", "cell": {"a": 11.717, "b": 5, "c": 11.736, "beta": 118.57}, "sites": [["Sr", "4i", 0.0121, 0, 0.3332], ["Sr", "4i", 0.1833, 0, 0.1051], ["Zn", "4i", 0.2807, 0, 0.6485], ["Sn", "4i", 0.3537, 0, 0.4421], ["Sn", "4i", 0.4838, 0, 0.1203]]}}, "notes_on_the_results": {"notes": ["The relaxed crystal is itself among the listed phases, one from Alexandria.", "No moments survive from a start with parallel spins.", "Its electrons could fill whole bands, but these overlap the next by at least 0.77 eV."]}, "run_times": {"relaxation_and_ground_state": ["The learned potential PET-MAD, first guess at the structure, which DFT may not use (10 atoms): 8 s on 4 vCPUs (Intel Xeon).", "r²SCAN single point, 2 runs (10 atoms): 20 s (120 k-points, light settings) and 26 s (40 k-points, spin-polarised) on 4 vCPUs (Intel Xeon).", "r²SCAN single point, 2 runs (10 atoms): 9 s (120 k-points, spin-polarised, light settings) and 14 s (300 k-points) on 16 vCPUs (AMD EPYC).", "r²SCAN relaxation (10 atoms, 128 k-points, 6 steps): 16 s on 16 vCPUs (AMD EPYC).", "r²SCAN single point with band energies (10 atoms, 192 k-points, bands at 252 k-points): 16 s on 16 vCPUs (AMD EPYC).", "r²SCAN single point with density of states (10 atoms, 64 k-points, 512-point k-mesh for the density of states): 18 s on 16 vCPUs (AMD EPYC).", "r²SCAN+SOC single point with density of states (10 atoms, 64 k-points, 512-point k-mesh for the density of states): 51 s on 16 vCPUs (AMD EPYC).", "Together these used 37 vCPU-minutes."]}}